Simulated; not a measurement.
{"formula": "SrEuO(BO3)", "space_group": "Pnma", "property": "Mössbauer parameters", "of": {"nucleus": "151Eu"}, "method": {"name": "r²SCAN", "program": "dft", "known_error": "In our tests its isomer shifts missed 26 measured ones by 1.3 mm/s on average, of a range of 14."}, "notes": ["The parameters are for atoms at rest. Velocities are for the γ ray of 21.54 keV. The coupling is eQVzz, for the ground level's tabulated quadrupole moment Q of +903 mb (Stone, IAEA, INDC(NDS)-0833, 2021).", "The isomer shift is against EuF₃, from the density at the nucleus by a straight line that is fitted to the measured shifts of 26 sites. It spreads the shifts of Eu(II) about half as widely again as they are measured. For Eu(III) it has held only in oxides and a fluoride. Beside Cl and Br, r²SCAN left that ion partly divalent, and its shift 4 mm/s too low. We haven't compared this nucleus's calculated couplings with measured ones.", "Spin–orbit coupling is left out, which can move the gradients at and beside Eu. In our tests it moved some heavy elements' by next to nothing, and Bi's in Bi₂Se₃ by over half.", "The gradients are those of the magnetic state, whose order, uneven filling of the orbitals or slight distortion can give a site a gradient or an asymmetry that the structure's symmetry forbids.", "The line was fitted to shifts from −13.6 to +0.8 mm/s, so one outside that range may be further off.", "The remaining notes are on the crystal's structure and ground state.", "r²SCAN puts Eu's filled 4f levels too high, which narrows the gap of a compound of divalent Eu or closes it, and its volume can be 5% too small. It also binds trivalent Eu too weakly, by about 0.6 eV for each Eu atom beyond its usual error, in our test against measurement.", "Beside the open 4f shell of trivalent Ce, Eu or Yb, the gap in r²SCAN usually opens at the 4f levels, and was 4 to 8 times too narrow in our tests on five oxides.", "r²SCAN can choose the wrong magnetic order, or give one to a crystal that really has none."], "caution": "The crystal's structure or ground state is in some doubt; see the notes after the results.", "structure": {"cell": {"a": 10.982, "b": 3.727, "c": 9.74}, "sites": [["Sr", "4c", 0.0812, 0.25, 0.1618], ["Eu", "4c", 0.1154, 0.25, 0.5803], ["B", "4c", 0.2028, 0.25, 0.8663], ["O", "4c", 0.0764, 0.25, 0.8563], ["O", "4c", 0.2565, 0.25, 0.9945], ["O", "4c", 0.273, 0.25, 0.748], ["O", "4c", 0.5001, 0.25, 0.1112]], "relaxed_in": "r²SCAN", "starting_structure": "a guess, made by putting other elements into another crystal's structure, and relaxing or resizing it with learned potentials"}, "values": {"sites": {"Eu": {"isomer_shift_mm_per_s": 1.3, "quadrupole_coupling_mm_per_s": null}}}, "ground_state": {"method": "r²SCAN", "program": "dft", "energy_above_hull_meV_per_atom": 0, "magnetic_order": "ferromagnetic", "kind_of_order_is_decided_in_this_method": false}, "notes_on_the_results": {"notes": ["At Eu the calculation gives a quadrupole coupling eQVzz of +22.51 mm/s, from Vzz = +17.9 at 71° to its shortest bond (to O) and η = 0.04, with Vzz in 10²¹ V/m².", "No quadrupole coupling is given as a value, since the f shell isn't half full, and this calculation can't be relied on for which of its orbitals are filled.", "No hyperfine field is given, since in our tests at Eu and Gd its contact part was 3 to 8 times the whole measured field.", "The remaining notes are on the crystal's structure and ground state.", "Its Eu has a moment of about 6 μB, which marks it as trivalent, or nearly so. The real trivalent ion has no moment in its ground state, since its orbital moment, which is left out here, cancels its spin. r²SCAN also puts its one empty majority-spin 4f level at or just above the Fermi level, which closes any real gap or makes it far too narrow.", "The magnetic order is undecided, since the lowest states are too close to rank with confidence."]}, "run_times": {"this_property": ["r²SCAN single point with electric field gradients (28 atoms, 96 k-points, spin-polarised): 2.4 min on 16 vCPUs (Intel Xeon)."]}}